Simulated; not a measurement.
{"material": "amorphous Ta₂Ti₂O₉ on 4H-SiC", "family": "amorphous insulators on GaN and silicon carbide", "design": {"channel": "4H-SiC", "host": "Ti", "guest": "Ta", "share": 0.5, "nitrogen": 0}, "what": "one periodic stack of amorphous Ta₂Ti₂O₉ and 4H-SiC(0001), with two interfaces", "formula": "Ta14Ti14C120H24O75Si120", "method": "Quenched from the melt with the learned potential PET-MAD, and partly relaxed in r²SCAN with the channel's inner planes held. The barriers use this stack's line-up, HSE06 edges for the channel, and dielectric-dependent PBE0 edges for the vibrating glass. The channel is two mirrored halves, whose backs are capped with hydrogen and face each other across a gap.", "check_against_measurements": {"summary": "Barriers for holes were compared with 18 photoemission values from three groups, mostly of simple oxides on GaN. A change of insulator within one group's values was 0.63 eV off, against 1.03 eV for predicting no change, but among the metal oxides alone it was hardly better than predicting no change. Barriers for electrons failed the same check (1.6 eV off, no better than no change), and oxynitrides, the interface's own dipole and the other properties are unchecked.", "properties": {"barrier for holes": {"bar": "missed, with an error in a change of 0.63 eV, where 0.5 was allowed and predicting no change gives 1.03", "least_change_taken_as_resolved": "0.65 eV"}}, "failed": {"barrier for electrons": "an error in a change of 1.63 eV, against a bar of 0.50 and 1.60 for predicting no change"}}, "known_limit": "Against 12 measured cases on GaN and SiC, ten of this method's conduction edges were within about 0.8 eV, as often high as low. MgO's was about 3 eV too low, and that of an oxide of Al and Ti 1.5 eV too high. So a change in the barrier for electrons between insulators was no better than predicting none.", "caveats": ["By our own rule, a cell is partly crystallised if its cations' strongest Bragg peak is over half a perfect crystal's. Glassy ones have 0.15 to 0.4 of it, and some lie between.", "The hybrid's gaps of these glasses can miss those of real films by about 2 eV either way. Silica's is 9.9 eV against a measured 8.9 (Afanas'ev and Stesmans, 2000), and MgO's barriers on GaN are 2.3 eV for holes and 0.1 for electrons, against a measured 1.2 and 2.8 (Supardan and colleagues, 2019)."], "quench_ps": 13.8, "partly_crystallised": false, "strongest_bragg_peak_of_the_cations": 0.433, "barriers_ev": {"electrons": 0.024, "holes": 1.992}, "r2scan_gap_at_one_k_point_ev": 2.084, "largest_force_left_ev_angstrom": 0.593, "structure_from_learned_potential": {"lattice_angstrom": [[9.228, 5.328, 0.0], [-9.228, 5.328, 0.0], [0.0, 0.0, 45.997]], "sites_fractional": [["Si", 0.0036, 0.5056, 0.5955], ["Si", 0.1681, 0.8343, 0.5939], ["Si", 0.9996, 0.0045, 0.5956], ["Si", 0.1695, 0.3362, 0.5961], ["Si", 0.3344, 0.6739, 0.5957], ["Si", 0.3298, 0.1664, 0.5956], ["Si", 0.5029, 0.5038, 0.5958], ["Si", 0.671, 0.8396, 0.5966], ["Si", 0.4972, 0.0003, 0.5959], ["Si", 0.6666, 0.3367, 0.5954], ["Si", 0.8367, 0.6686, 0.5964], ["Si", 0.8322, 0.1691, 0.5956], ["C", 0.1677, 0.6684, 0.5805], ["C", 0.3333, 0.0028, 0.5815], ["C", 0.1657, 0.1689, 0.5816], ["C", 0.3351, 0.5043, 0.5833], ["C", 0.5038, 0.8368, 0.5822], ["C", 0.498, 0.3342, 0.5823], ["C", 0.6703, 0.6712, 0.583], ["C", 0.8346, 0.004, 0.5818], ["C", 0.6656, 0.1685, 0.5828], ["C", 0.8349, 0.5023, 0.5819], ["C", 0.0002, 0.8369, 0.5827], ["C", 0.0014, 0.336, 0.5833], ["Si", 0.1668, 0.6667, 0.5405], ["Si", 0.3335, 0.0006, 0.5408], ["Si", 0.1663, 0.1669, 0.5409], ["Si", 0.3336, 0.5007, 0.5415], ["Si", 0.5009, 0.8339, 0.5413], ["Si", 0.4994, 0.3332, 0.5412], ["Si", 0.6674, 0.6676, 0.5415], ["Si", 0.8335, 0.0006, 0.541], ["Si", 0.6663, 0.1668, 0.5413], ["Si", 0.8337, 0.5006, 0.541], ["Si", 0.9996, 0.8338, 0.5412], ["Si", 0.0003, 0.3337, 0.5414], ["C", 0.1667, 0.5, 0.5275], ["C", 0.3333, 0.8333, 0.5275], ["C", 0.1667, 1.0, 0.5275], ["C", 0.3333, 0.3333, 0.5275], ["C", 0.5, 0.6667, 0.5275], ["C", 0.5, 0.1667, 0.5275], ["C", 0.6667, 0.5, 0.5275], ["C", 0.8333, 0.8333, 0.5275], ["C", 0.6667, 1.0, 0.5275], ["C", 0.8333, 0.3333, 0.5275], ["C", 0.0, 0.6667, 0.5275], ["C", 0.0, 0.1667, 0.5275], ["Si", 0.1667, 0.5, 0.4863], ["Si", 0.3333, 0.8333, 0.4863], ["Si", 0.1667, 1.0, 0.4863], ["Si", 0.3333, 0.3333, 0.4863], ["Si", 0.5, 0.6667, 0.4863], ["Si", 0.5, 0.1667, 0.4863], ["Si", 0.6667, 0.5, 0.4863], ["Si", 0.8333, 0.8333, 0.4863], ["Si", 0.6667, 1.0, 0.4863], ["Si", 0.8333, 0.3333, 0.4863], ["Si", 0.0, 0.6667, 0.4863], ["Si", 0.0, 0.1667, 0.4863], ["C", 0.1667, 0.6667, 0.4726], ["C", 0.3333, 0.0, 0.4726], ["C", 0.1667, 0.1667, 0.4726], ["C", 0.3333, 0.5, 0.4726], ["C", 0.5, 0.8333, 0.4726], ["C", 0.5, 0.3333, 0.4726], ["C", 0.6667, 0.6667, 0.4726], ["C", 0.8333, 0.0, 0.4726], ["C", 0.6667, 0.1667, 0.4726], ["C", 0.8333, 0.5, 0.4726], ["C", 0.0, 0.8333, 0.4726], ["C", 0.0, 0.3333, 0.4726], ["Si", 0.1667, 0.6667, 0.4316], ["Si", 0.3333, 0.0, 0.4316], ["Si", 0.1667, 0.1667, 0.4316], ["Si", 0.3333, 0.5, 0.4316], ["Si", 0.5, 0.8333, 0.4316], ["Si", 0.5, 0.3333, 0.4316], ["Si", 0.6667, 0.6667, 0.4316], ["Si", 0.8333, 0.0, 0.4316], ["Si", 0.6667, 0.1667, 0.4316], ["Si", 0.8333, 0.5, 0.4316], ["Si", 0.0, 0.8333, 0.4316], ["Si", 0.0, 0.3333, 0.4316], ["C", 1.0, 0.5, 0.418], ["C", 0.1667, 0.8333, 0.418], ["C", 0.0, 0.0, 0.418], ["C", 0.1667, 0.3333, 0.418], ["C", 0.3333, 0.6667, 0.418], ["C", 0.3333, 0.1667, 0.418], ["C", 0.5, 0.5, 0.418], ["C", 0.6667, 0.8333, 0.418], ["C", 0.5, 1.0, 0.418], ["C", 0.6667, 0.3333, 0.418], ["C", 0.8333, 0.6667, 0.418], ["C", 0.8333, 0.1667, 0.418], ["Si", 1.0, 0.5, 0.3768], ["Si", 0.1667, 0.8333, 0.3768], ["Si", 0.0, 0.0, 0.3768], ["Si", 0.1667, 0.3333, 0.3768], ["Si", 0.3333, 0.6667, 0.3768], ["Si", 0.3333, 0.1667, 0.3768], ["Si", 0.5, 0.5, 0.3768], ["Si", 0.6667, 0.8333, 0.3768], ["Si", 0.5, 1.0, 0.3768], ["Si", 0.6667, 0.3333, 0.3768], ["Si", 0.8333, 0.6667, 0.3768], ["Si", 0.8333, 0.1667, 0.3768], ["C", 0.1667, 0.6667, 0.3631], ["C", 0.3333, 0.0, 0.3631], ["C", 0.1667, 0.1667, 0.3631], ["C", 0.3333, 0.5, 0.3631], ["C", 0.5, 0.8333, 0.3631], ["C", 0.5, 0.3333, 0.3631], ["C", 0.6667, 0.6667, 0.3631], ["C", 0.8333, 0.0, 0.3631], ["C", 0.6667, 0.1667, 0.3631], ["C", 0.8333, 0.5, 0.3631], ["C", 0.0, 0.8333, 0.3631], ["C", 0.0, 0.3333, 0.3631], ["H", 0.1667, 0.6667, 0.3399], ["H", 0.3333, 0.0, 0.3399], ["H", 0.1667, 0.1667, 0.3399], ["H", 0.3333, 0.5, 0.3399], ["H", 0.5, 0.8333, 0.3399], ["H", 0.5, 0.3333, 0.3399], ["H", 0.6667, 0.6667, 0.3399], ["H", 0.8333, 0.0, 0.3399], ["H", 0.6667, 0.1667, 0.3399], ["H", 0.8333, 0.5, 0.3399], ["H", 0.0, 0.8333, 0.3399], ["H", 0.0, 0.3333, 0.3399], ["Si", 0.9966, 0.5007, 0.0003], ["Si", 0.1637, 0.8311, 0.0012], ["Si", 0.9976, 0.0016, 0.9999], ["Si", 0.1683, 0.3362, 0.0001], ["Si", 0.3276, 0.6643, 0.9999], ["Si", 0.3299, 0.1655, 0.0013], ["Si", 0.4984, 0.5036, 0.9998], ["Si", 0.667, 0.8337, 0.0004], ["Si", 0.4961, 0.0009, 0.9988], ["Si", 0.6671, 0.3364, 0.9998], ["Si", 0.8306, 0.6662, 0.0005], ["Si", 0.8301, 0.1631, 0.9989], ["C", 0.1636, 0.6655, 0.0142], ["C", 0.3306, 0.9984, 0.0144], ["C", 0.1645, 0.1673, 0.0138], ["C", 0.333, 0.5025, 0.0144], ["C", 0.497, 0.8334, 0.0122], ["C", 0.4983, 0.3346, 0.0129], ["C", 0.6653, 0.6667, 0.0142], ["C", 0.8319, 0.0001, 0.0144], ["C", 0.6643, 0.1666, 0.0125], ["C", 0.8322, 0.5008, 0.0144], ["C", 0.9983, 0.8341, 0.0132], ["C", 0.9975, 0.333, 0.0125], ["Si", 0.1662, 0.6663, 0.055], ["Si", 0.3331, 0.9995, 0.055], ["Si", 0.166, 0.1668, 0.0548], ["Si", 0.3335, 0.5007, 0.0549], ["Si", 0.4994, 0.8334, 0.0541], ["Si", 0.4999, 0.3338, 0.0544], ["Si", 0.6664, 0.6666, 0.0548], ["Si", 0.8332, 0.0002, 0.0548], ["Si", 0.6662, 0.1665, 0.0541], ["Si", 0.8332, 0.5, 0.055], ["Si", 0.9996, 0.8336, 0.0546], ["Si", 0.9994, 0.3331, 0.0542], ["C", 0.1667, 0.5, 0.0683], ["C", 0.3333, 0.8333, 0.0683], ["C", 0.1667, 1.0, 0.0683], ["C", 0.3333, 0.3333, 0.0683], ["C", 0.5, 0.6667, 0.0683], ["C", 0.5, 0.1667, 0.0683], ["C", 0.6667, 0.5, 0.0683], ["C", 0.8333, 0.8333, 0.0683], ["C", 0.6667, 1.0, 0.0683], ["C", 0.8333, 0.3333, 0.0683], ["C", 0.0, 0.6667, 0.0683], ["C", 0.0, 0.1667, 0.0683], ["Si", 0.1667, 0.5, 0.1095], ["Si", 0.3333, 0.8333, 0.1095], ["Si", 0.1667, 1.0, 0.1095], ["Si", 0.3333, 0.3333, 0.1095], ["Si", 0.5, 0.6667, 0.1095], ["Si", 0.5, 0.1667, 0.1095], ["Si", 0.6667, 0.5, 0.1095], ["Si", 0.8333, 0.8333, 0.1095], ["Si", 0.6667, 1.0, 0.1095], ["Si", 0.8333, 0.3333, 0.1095], ["Si", 0.0, 0.6667, 0.1095], ["Si", 0.0, 0.1667, 0.1095], ["C", 0.1667, 0.6667, 0.1232], ["C", 0.3333, 0.0, 0.1232], ["C", 0.1667, 0.1667, 0.1232], ["C", 0.3333, 0.5, 0.1232], ["C", 0.5, 0.8333, 0.1232], ["C", 0.5, 0.3333, 0.1232], ["C", 0.6667, 0.6667, 0.1232], ["C", 0.8333, 0.0, 0.1232], ["C", 0.6667, 0.1667, 0.1232], ["C", 0.8333, 0.5, 0.1232], ["C", 0.0, 0.8333, 0.1232], ["C", 0.0, 0.3333, 0.1232], ["Si", 0.1667, 0.6667, 0.1642], ["Si", 0.3333, 0.0, 0.1642], ["Si", 0.1667, 0.1667, 0.1642], ["Si", 0.3333, 0.5, 0.1642], ["Si", 0.5, 0.8333, 0.1642], ["Si", 0.5, 0.3333, 0.1642], ["Si", 0.6667, 0.6667, 0.1642], ["Si", 0.8333, 0.0, 0.1642], ["Si", 0.6667, 0.1667, 0.1642], ["Si", 0.8333, 0.5, 0.1642], ["Si", 0.0, 0.8333, 0.1642], ["Si", 0.0, 0.3333, 0.1642], ["C", 1.0, 0.5, 0.1778], ["C", 0.1667, 0.8333, 0.1778], ["C", 0.0, 0.0, 0.1778], ["C", 0.1667, 0.3333, 0.1778], ["C", 0.3333, 0.6667, 0.1778], ["C", 0.3333, 0.1667, 0.1778], ["C", 0.5, 0.5, 0.1778], ["C", 0.6667, 0.8333, 0.1778], ["C", 0.5, 1.0, 0.1778], ["C", 0.6667, 0.3333, 0.1778], ["C", 0.8333, 0.6667, 0.1778], ["C", 0.8333, 0.1667, 0.1778], ["Si", 1.0, 0.5, 0.219], ["Si", 0.1667, 0.8333, 0.219], ["Si", 0.0, 0.0, 0.219], ["Si", 0.1667, 0.3333, 0.219], ["Si", 0.3333, 0.6667, 0.219], ["Si", 0.3333, 0.1667, 0.219], ["Si", 0.5, 0.5, 0.219], ["Si", 0.6667, 0.8333, 0.219], ["Si", 0.5, 1.0, 0.219], ["Si", 0.6667, 0.3333, 0.219], ["Si", 0.8333, 0.6667, 0.219], ["Si", 0.8333, 0.1667, 0.219], ["C", 0.1667, 0.6667, 0.2327], ["C", 0.3333, 0.0, 0.2327], ["C", 0.1667, 0.1667, 0.2327], ["C", 0.3333, 0.5, 0.2327], ["C", 0.5, 0.8333, 0.2327], ["C", 0.5, 0.3333, 0.2327], ["C", 0.6667, 0.6667, 0.2327], ["C", 0.8333, 0.0, 0.2327], ["C", 0.6667, 0.1667, 0.2327], ["C", 0.8333, 0.5, 0.2327], ["C", 0.0, 0.8333, 0.2327], ["C", 0.0, 0.3333, 0.2327], ["H", 0.1667, 0.6667, 0.2559], ["H", 0.3333, 0.0, 0.2559], ["H", 0.1667, 0.1667, 0.2559], ["H", 0.3333, 0.5, 0.2559], ["H", 0.5, 0.8333, 0.2559], ["H", 0.5, 0.3333, 0.2559], ["H", 0.6667, 0.6667, 0.2559], ["H", 0.8333, 0.0, 0.2559], ["H", 0.6667, 0.1667, 0.2559], ["H", 0.8333, 0.5, 0.2559], ["H", 0.0, 0.8333, 0.2559], ["H", 0.0, 0.3333, 0.2559], ["O", 0.2677, 0.049, 0.911], ["Ti", 0.1644, 0.1743, 0.6524], ["O", 0.2861, 0.4685, 0.8637], ["O", 0.2941, 0.3374, 0.9125], ["O", 0.1773, 0.3258, 0.6321], ["O", 0.6689, 0.8342, 0.7899], ["Ta", 0.0818, 0.0257, 0.8337], ["Ti", 0.7077, 0.6463, 0.7214], ["O", 0.4737, 0.9863, 0.6308], ["O", 0.6965, 0.5711, 0.9168], ["O", 0.8453, 0.6594, 0.6324], ["O", 0.1369, 0.1623, 0.864], ["O", 0.0154, 0.5227, 0.631], ["O", 0.1696, 0.4928, 0.9157], ["O", 0.7172, 0.0016, 0.6905], ["O", 0.983, 0.3068, 0.8609], ["O", 0.0576, 0.5304, 0.6954], ["Ti", 0.3331, 0.4741, 0.9383], ["O", 0.2422, 0.2362, 0.7458], ["Ta", 0.5625, 0.1049, 0.7157], ["O", 0.1913, 0.3519, 0.9654], ["Ta", 0.1334, 0.3094, 0.8869], ["O", 0.5285, 0.3921, 0.8699], ["O", 0.9969, 0.0211, 0.6324], ["O", 0.8297, 0.5143, 0.6763], ["O", 0.726, 0.2936, 0.8454], ["O", 0.4748, 0.003, 0.9631], ["Ta", 0.0632, 0.1603, 0.7175], ["O", 0.1248, 0.3522, 0.7892], ["O", 0.678, 0.8362, 0.9653], ["O", 0.15, 0.7835, 0.6781], ["O", 0.4816, 0.0811, 0.8765], ["Ta", 0.1558, 0.6396, 0.9344], ["O", 0.946, 0.4587, 0.7527], ["O", 0.5892, 0.9863, 0.7423], ["O", 0.9238, 0.9572, 0.719], ["O", 0.6742, 0.6404, 0.6836], ["Ta", 0.3302, 0.839, 0.6575], ["O", 0.8243, 0.1589, 0.6316], ["O", 0.1859, 0.1229, 0.8016], ["O", 0.405, 0.5228, 0.7727], ["Ta", 0.6492, 0.4834, 0.6573], ["Ti", 0.6509, 0.7084, 0.9331], ["O", 0.5966, 0.6872, 0.8445], ["Ti", 0.0004, 0.6442, 0.6566], ["Ti", 0.7469, 0.9593, 0.7277], ["O", 0.3529, 0.7077, 0.6833], ["Ta", 0.7317, 0.863, 0.8274], ["O", 0.3322, 0.6966, 0.6303], ["O", 0.737, 0.2806, 0.7119], ["O", 0.9855, 0.6156, 0.9163], ["O", 0.351, 0.4619, 0.7044], ["Ti", 0.8762, 0.0359, 0.9392], ["O", 0.321, 0.1449, 0.9659], ["O", 0.4451, 0.9965, 0.6851], ["Ta", 0.4078, 0.3215, 0.7169], ["O", 0.2997, 0.6486, 0.9641], ["O", 0.8238, 0.6577, 0.965], ["O", 0.7311, 0.3401, 0.9084], ["O", 0.8249, 0.1438, 0.9638], ["O", 0.9252, 0.0772, 0.8245], ["O", 0.3012, 0.1567, 0.6312], ["O", 0.2798, 0.8149, 0.9129], ["O", 0.3852, 0.7511, 0.8011], ["O", 0.4471, 0.1687, 0.7322], ["O", 0.8383, 0.2495, 0.7959], ["O", 0.6649, 0.3516, 0.6305], ["O", 0.2256, 0.1732, 0.6923], ["Ta", 0.2435, 0.5592, 0.7095], ["O", 0.6388, 0.7648, 0.7364], ["O", 0.7789, 0.8779, 0.9149], ["O", 0.867, 0.633, 0.7275], ["O", 0.9917, 0.0044, 0.9644], ["O", 0.6824, 0.0028, 0.8435], ["Ti", 0.9706, 0.3148, 0.7653], ["O", 0.4971, 0.5193, 0.9643], ["Ti", 0.8178, 0.0233, 0.6552], ["O", 0.1669, 0.8223, 0.6291], ["O", 0.3974, 0.3852, 0.818], ["O", 0.5741, 0.4669, 0.7352], ["O", 0.3117, 0.6772, 0.7416], ["O", 0.6965, 0.8659, 0.6323], ["O", 0.6839, 0.3585, 0.9647], ["Ti", 0.2912, 0.9478, 0.8835], ["O", 0.512, 0.336, 0.6814], ["O", 0.0943, 0.3526, 0.7269], ["O", 0.477, 0.6439, 0.9184], ["O", 0.9947, 0.5188, 0.9644], ["Ti", 0.8878, 0.4781, 0.7163], ["O", 0.8939, 0.1322, 0.7464], ["O", 0.9884, 0.1765, 0.9135], ["O", 0.999, 0.16, 0.6779], ["Ta", 0.836, 0.1948, 0.8342], ["Ti", 0.452, 0.4934, 0.85], ["Ti", 0.3142, 0.9965, 0.9462], ["O", 0.9001, 0.8406, 0.8306], ["Ta", 0.4635, 0.7184, 0.7712], ["O", 0.1794, 0.9353, 0.8527], ["O", 0.1701, 0.8268, 0.9646], ["Ta", 0.8024, 0.5068, 0.9364], ["O", 0.5233, 0.5093, 0.6311], ["Ti", 0.2766, 0.3286, 0.7861], ["Ta", 0.612, 0.2801, 0.8762]]}, "structure_after_r2scan": {"lattice_angstrom": [[9.228, 5.328, 0.0], [-9.228, 5.328, 0.0], [0.0, 0.0, 45.997]], "sites_fractional": [["Si", 0.0043, 0.504, 0.5949], ["Si", 0.1702, 0.8348, 0.5938], ["Si", 0.0014, 0.0033, 0.5952], ["Si", 0.1702, 0.3345, 0.5966], ["Si", 0.3354, 0.6722, 0.5964], ["Si", 0.3314, 0.1655, 0.5956], ["Si", 0.5046, 0.5027, 0.5964], ["Si", 0.672, 0.8377, 0.596], ["Si", 0.4978, 0.9987, 0.596], ["Si", 0.6682, 0.3362, 0.5957], ["Si", 0.8375, 0.6679, 0.5953], ["Si", 0.8335, 0.1674, 0.5957], ["C", 0.1695, 0.6682, 0.5808], ["C", 0.3349, 0.0024, 0.5814], ["C", 0.1674, 0.1686, 0.5816], ["C", 0.3362, 0.5032, 0.584], ["C", 0.5039, 0.8351, 0.5824], ["C", 0.4996, 0.3336, 0.5826], ["C", 0.6703, 0.6693, 0.5827], ["C", 0.8358, 0.003, 0.5815], ["C", 0.6666, 0.1676, 0.5832], ["C", 0.8356, 0.501, 0.5816], ["C", 0.002, 0.8361, 0.5823], ["C", 0.0024, 0.3346, 0.5833], ["Si", 0.1673, 0.6668, 0.5406], ["Si", 0.3337, 0.0006, 0.5408], ["Si", 0.1666, 0.167, 0.5409], ["Si", 0.3338, 0.5006, 0.5418], ["Si", 0.5007, 0.8334, 0.5413], ["Si", 0.4996, 0.3331, 0.5414], ["Si", 0.6671, 0.6671, 0.5413], ["Si", 0.8337, 0.0005, 0.5409], ["Si", 0.6664, 0.1666, 0.5415], ["Si", 0.8336, 0.5001, 0.5409], ["Si", 0.0001, 0.8338, 0.541], ["Si", 0.0005, 0.3333, 0.5415], ["C", 0.1667, 0.5, 0.5275], ["C", 0.3333, 0.8333, 0.5275], ["C", 0.1667, 1.0, 0.5275], ["C", 0.3333, 0.3333, 0.5275], ["C", 0.5, 0.6667, 0.5275], ["C", 0.5, 0.1667, 0.5275], ["C", 0.6667, 0.5, 0.5275], ["C", 0.8333, 0.8333, 0.5275], ["C", 0.6667, 1.0, 0.5275], ["C", 0.8333, 0.3333, 0.5275], ["C", 0.0, 0.6667, 0.5275], ["C", 0.0, 0.1667, 0.5275], ["Si", 0.1667, 0.5, 0.4863], ["Si", 0.3333, 0.8333, 0.4863], ["Si", 0.1667, 1.0, 0.4863], ["Si", 0.3333, 0.3333, 0.4863], ["Si", 0.5, 0.6667, 0.4863], ["Si", 0.5, 0.1667, 0.4863], ["Si", 0.6667, 0.5, 0.4863], ["Si", 0.8333, 0.8333, 0.4863], ["Si", 0.6667, 1.0, 0.4863], ["Si", 0.8333, 0.3333, 0.4863], ["Si", 0.0, 0.6667, 0.4863], ["Si", 0.0, 0.1667, 0.4863], ["C", 0.1667, 0.6667, 0.4726], ["C", 0.3333, 0.0, 0.4726], ["C", 0.1667, 0.1667, 0.4726], ["C", 0.3333, 0.5, 0.4726], ["C", 0.5, 0.8333, 0.4726], ["C", 0.5, 0.3333, 0.4726], ["C", 0.6667, 0.6667, 0.4726], ["C", 0.8333, 0.0, 0.4726], ["C", 0.6667, 0.1667, 0.4726], ["C", 0.8333, 0.5, 0.4726], ["C", 0.0, 0.8333, 0.4726], ["C", 0.0, 0.3333, 0.4726], ["Si", 0.1667, 0.6667, 0.4316], ["Si", 0.3333, 0.0, 0.4316], ["Si", 0.1667, 0.1667, 0.4316], ["Si", 0.3333, 0.5, 0.4316], ["Si", 0.5, 0.8333, 0.4316], ["Si", 0.5, 0.3333, 0.4316], ["Si", 0.6667, 0.6667, 0.4316], ["Si", 0.8333, 0.0, 0.4316], ["Si", 0.6667, 0.1667, 0.4316], ["Si", 0.8333, 0.5, 0.4316], ["Si", 0.0, 0.8333, 0.4316], ["Si", 0.0, 0.3333, 0.4316], ["C", 1.0, 0.5, 0.418], ["C", 0.1667, 0.8333, 0.418], ["C", 0.0, 0.0, 0.418], ["C", 0.1667, 0.3333, 0.418], ["C", 0.3333, 0.6667, 0.418], ["C", 0.3333, 0.1667, 0.418], ["C", 0.5, 0.5, 0.418], ["C", 0.6667, 0.8333, 0.418], ["C", 0.5, 1.0, 0.418], ["C", 0.6667, 0.3333, 0.418], ["C", 0.8333, 0.6667, 0.418], ["C", 0.8333, 0.1667, 0.418], ["Si", 1.0, 0.5, 0.3768], ["Si", 0.1667, 0.8333, 0.3768], ["Si", 0.0, 0.0, 0.3768], ["Si", 0.1667, 0.3333, 0.3768], ["Si", 0.3333, 0.6667, 0.3768], ["Si", 0.3333, 0.1667, 0.3768], ["Si", 0.5, 0.5, 0.3768], ["Si", 0.6667, 0.8333, 0.3768], ["Si", 0.5, 1.0, 0.3768], ["Si", 0.6667, 0.3333, 0.3768], ["Si", 0.8333, 0.6667, 0.3768], ["Si", 0.8333, 0.1667, 0.3768], ["C", 0.1667, 0.6667, 0.3631], ["C", 0.3333, 0.0, 0.3631], ["C", 0.1667, 0.1667, 0.3631], ["C", 0.3333, 0.5, 0.3631], ["C", 0.5, 0.8333, 0.3631], ["C", 0.5, 0.3333, 0.3631], ["C", 0.6667, 0.6667, 0.3631], ["C", 0.8333, 0.0, 0.3631], ["C", 0.6667, 0.1667, 0.3631], ["C", 0.8333, 0.5, 0.3631], ["C", 0.0, 0.8333, 0.3631], ["C", 0.0, 0.3333, 0.3631], ["H", 0.1667, 0.6667, 0.3399], ["H", 0.3333, 0.0, 0.3399], ["H", 0.1667, 0.1667, 0.3399], ["H", 0.3333, 0.5, 0.3399], ["H", 0.5, 0.8333, 0.3399], ["H", 0.5, 0.3333, 0.3399], ["H", 0.6667, 0.6667, 0.3399], ["H", 0.8333, 0.0, 0.3399], ["H", 0.6667, 0.1667, 0.3399], ["H", 0.8333, 0.5, 0.3399], ["H", 0.0, 0.8333, 0.3399], ["H", 0.0, 0.3333, 0.3399], ["Si", 0.9958, 0.4979, 0.0005], ["Si", 0.1627, 0.8285, 0.001], ["Si", 0.9969, 0.9987, 0.0002], ["Si", 0.1673, 0.3334, 0.0003], ["Si", 0.3261, 0.6609, 0.9999], ["Si", 0.3294, 0.164, 0.0014], ["Si", 0.4976, 0.5008, 0.0001], ["Si", 0.6666, 0.8315, 0.0003], ["Si", 0.4967, 0.9991, 0.9992], ["Si", 0.6667, 0.334, 0.9997], ["Si", 0.8298, 0.6634, 0.0002], ["Si", 0.8295, 0.1607, 0.9991], ["C", 0.163, 0.6636, 0.0141], ["C", 0.3302, 0.9967, 0.0142], ["C", 0.1638, 0.1651, 0.0139], ["C", 0.3322, 0.4999, 0.0144], ["C", 0.4965, 0.8308, 0.012], ["C", 0.4982, 0.3326, 0.0129], ["C", 0.6649, 0.6648, 0.0139], ["C", 0.8313, 0.9978, 0.0144], ["C", 0.6644, 0.1651, 0.0126], ["C", 0.8315, 0.4988, 0.0143], ["C", 0.9975, 0.8314, 0.0131], ["C", 0.9971, 0.3307, 0.0125], ["Si", 0.166, 0.666, 0.055], ["Si", 0.3328, 0.9992, 0.055], ["Si", 0.1659, 0.1663, 0.0548], ["Si", 0.3334, 0.5003, 0.0549], ["Si", 0.4992, 0.8328, 0.0541], ["Si", 0.4998, 0.3334, 0.0545], ["Si", 0.6663, 0.6662, 0.0548], ["Si", 0.8331, 0.9997, 0.0548], ["Si", 0.6663, 0.1663, 0.0542], ["Si", 0.833, 0.4997, 0.0549], ["Si", 0.9994, 0.8329, 0.0546], ["Si", 0.9992, 0.3326, 0.0542], ["C", 0.1667, 0.5, 0.0683], ["C", 0.3333, 0.8333, 0.0683], ["C", 0.1667, 1.0, 0.0683], ["C", 0.3333, 0.3333, 0.0683], ["C", 0.5, 0.6667, 0.0683], ["C", 0.5, 0.1667, 0.0683], ["C", 0.6667, 0.5, 0.0683], ["C", 0.8333, 0.8333, 0.0683], ["C", 0.6667, 1.0, 0.0683], ["C", 0.8333, 0.3333, 0.0683], ["C", 0.0, 0.6667, 0.0683], ["C", 0.0, 0.1667, 0.0683], ["Si", 0.1667, 0.5, 0.1095], ["Si", 0.3333, 0.8333, 0.1095], ["Si", 0.1667, 1.0, 0.1095], ["Si", 0.3333, 0.3333, 0.1095], ["Si", 0.5, 0.6667, 0.1095], ["Si", 0.5, 0.1667, 0.1095], ["Si", 0.6667, 0.5, 0.1095], ["Si", 0.8333, 0.8333, 0.1095], ["Si", 0.6667, 1.0, 0.1095], ["Si", 0.8333, 0.3333, 0.1095], ["Si", 0.0, 0.6667, 0.1095], ["Si", 0.0, 0.1667, 0.1095], ["C", 0.1667, 0.6667, 0.1232], ["C", 0.3333, 0.0, 0.1232], ["C", 0.1667, 0.1667, 0.1232], ["C", 0.3333, 0.5, 0.1232], ["C", 0.5, 0.8333, 0.1232], ["C", 0.5, 0.3333, 0.1232], ["C", 0.6667, 0.6667, 0.1232], ["C", 0.8333, 0.0, 0.1232], ["C", 0.6667, 0.1667, 0.1232], ["C", 0.8333, 0.5, 0.1232], ["C", 0.0, 0.8333, 0.1232], ["C", 0.0, 0.3333, 0.1232], ["Si", 0.1667, 0.6667, 0.1642], ["Si", 0.3333, 0.0, 0.1642], ["Si", 0.1667, 0.1667, 0.1642], ["Si", 0.3333, 0.5, 0.1642], ["Si", 0.5, 0.8333, 0.1642], ["Si", 0.5, 0.3333, 0.1642], ["Si", 0.6667, 0.6667, 0.1642], ["Si", 0.8333, 0.0, 0.1642], ["Si", 0.6667, 0.1667, 0.1642], ["Si", 0.8333, 0.5, 0.1642], ["Si", 0.0, 0.8333, 0.1642], ["Si", 0.0, 0.3333, 0.1642], ["C", 1.0, 0.5, 0.1778], ["C", 0.1667, 0.8333, 0.1778], ["C", 0.0, 0.0, 0.1778], ["C", 0.1667, 0.3333, 0.1778], ["C", 0.3333, 0.6667, 0.1778], ["C", 0.3333, 0.1667, 0.1778], ["C", 0.5, 0.5, 0.1778], ["C", 0.6667, 0.8333, 0.1778], ["C", 0.5, 1.0, 0.1778], ["C", 0.6667, 0.3333, 0.1778], ["C", 0.8333, 0.6667, 0.1778], ["C", 0.8333, 0.1667, 0.1778], ["Si", 1.0, 0.5, 0.219], ["Si", 0.1667, 0.8333, 0.219], ["Si", 0.0, 0.0, 0.219], ["Si", 0.1667, 0.3333, 0.219], ["Si", 0.3333, 0.6667, 0.219], ["Si", 0.3333, 0.1667, 0.219], ["Si", 0.5, 0.5, 0.219], ["Si", 0.6667, 0.8333, 0.219], ["Si", 0.5, 1.0, 0.219], ["Si", 0.6667, 0.3333, 0.219], ["Si", 0.8333, 0.6667, 0.219], ["Si", 0.8333, 0.1667, 0.219], ["C", 0.1667, 0.6667, 0.2327], ["C", 0.3333, 0.0, 0.2327], ["C", 0.1667, 0.1667, 0.2327], ["C", 0.3333, 0.5, 0.2327], ["C", 0.5, 0.8333, 0.2327], ["C", 0.5, 0.3333, 0.2327], ["C", 0.6667, 0.6667, 0.2327], ["C", 0.8333, 0.0, 0.2327], ["C", 0.6667, 0.1667, 0.2327], ["C", 0.8333, 0.5, 0.2327], ["C", 0.0, 0.8333, 0.2327], ["C", 0.0, 0.3333, 0.2327], ["H", 0.1667, 0.6667, 0.2559], ["H", 0.3333, 0.0, 0.2559], ["H", 0.1667, 0.1667, 0.2559], ["H", 0.3333, 0.5, 0.2559], ["H", 0.5, 0.8333, 0.2559], ["H", 0.5, 0.3333, 0.2559], ["H", 0.6667, 0.6667, 0.2559], ["H", 0.8333, 0.0, 0.2559], ["H", 0.6667, 0.1667, 0.2559], ["H", 0.8333, 0.5, 0.2559], ["H", 0.0, 0.8333, 0.2559], ["H", 0.0, 0.3333, 0.2559], ["O", 0.2953, 0.0466, 0.9104], ["Ti", 0.1719, 0.1742, 0.6528], ["O", 0.2845, 0.4334, 0.8619], ["O", 0.2927, 0.3233, 0.9131], ["O", 0.1768, 0.3224, 0.6327], ["O", 0.6825, 0.7543, 0.7903], ["Ta", 0.0805, 0.9854, 0.8376], ["Ti", 0.763, 0.6849, 0.7189], ["O", 0.4746, 0.9816, 0.6309], ["O", 0.689, 0.5615, 0.9166], ["O", 0.8472, 0.6615, 0.6313], ["O", 0.1327, 0.126, 0.867], ["O", 0.016, 0.5207, 0.6304], ["O", 0.1633, 0.4756, 0.9146], ["O", 0.7141, 0.9901, 0.6884], ["O", 0.9829, 0.2691, 0.8593], ["O", 0.0731, 0.514, 0.6986], ["Ti", 0.3308, 0.4629, 0.9387], ["O", 0.2281, 0.178, 0.7456], ["Ta", 0.573, 0.1168, 0.713], ["O", 0.1884, 0.3452, 0.9654], ["Ta", 0.1303, 0.2821, 0.8874], ["O", 0.5192, 0.355, 0.8658], ["O", 0.0005, 0.017, 0.6317], ["O", 0.8441, 0.5143, 0.6754], ["O", 0.7321, 0.2618, 0.8448], ["O", 0.478, 0.0011, 0.9634], ["Ta", 0.0668, 0.1302, 0.7178], ["O", 0.1347, 0.3156, 0.7872], ["O", 0.6807, 0.8345, 0.965], ["O", 0.1472, 0.7662, 0.6778], ["O", 0.5014, 0.0557, 0.8768], ["Ta", 0.151, 0.6217, 0.9341], ["O", 0.9494, 0.4327, 0.7519], ["O", 0.6038, 0.0048, 0.7399], ["O", 0.9066, 0.9181, 0.7191], ["O", 0.7118, 0.6614, 0.6818], ["Ta", 0.3321, 0.8367, 0.6579], ["O", 0.8294, 0.1557, 0.6318], ["O", 0.1814, 0.0708, 0.804], ["O", 0.4102, 0.4263, 0.761], ["Ta", 0.6572, 0.4862, 0.6578], ["Ti", 0.6453, 0.6999, 0.9331], ["O", 0.6034, 0.6564, 0.8484], ["Ti", 0.9995, 0.6485, 0.6535], ["Ti", 0.7349, 0.9487, 0.7259], ["O", 0.3633, 0.7168, 0.687], ["Ta", 0.7343, 0.8196, 0.8278], ["O", 0.3326, 0.6919, 0.6316], ["O", 0.7529, 0.2801, 0.7075], ["O", 0.9829, 0.6067, 0.9162], ["O", 0.368, 0.4623, 0.701], ["Ti", 0.8674, 0.0225, 0.9406], ["O", 0.3206, 0.1456, 0.9657], ["O", 0.4389, 0.9998, 0.6848], ["Ta", 0.4311, 0.341, 0.7209], ["O", 0.2951, 0.6385, 0.9641], ["O", 0.8217, 0.6522, 0.9645], ["O", 0.7307, 0.3347, 0.9072], ["O", 0.8223, 0.1383, 0.9639], ["O", 0.9255, 0.0354, 0.8261], ["O", 0.3055, 0.1544, 0.6312], ["O", 0.2814, 0.795, 0.9129], ["O", 0.4056, 0.6288, 0.8028], ["O", 0.4762, 0.1921, 0.7337], ["O", 0.8522, 0.2199, 0.7948], ["O", 0.6702, 0.3532, 0.631], ["O", 0.2415, 0.185, 0.6921], ["Ta", 0.2623, 0.5542, 0.7098], ["O", 0.633, 0.7562, 0.7361], ["O", 0.7722, 0.8681, 0.9147], ["O", 0.9057, 0.6437, 0.7261], ["O", 0.9899, 0.9978, 0.9645], ["O", 0.6747, 0.9615, 0.8371], ["Ti", 0.9828, 0.2938, 0.763], ["O", 0.4955, 0.5142, 0.9643], ["Ti", 0.8208, 0.0146, 0.6539], ["O", 0.1715, 0.8268, 0.6293], ["O", 0.3997, 0.3561, 0.8139], ["O", 0.6196, 0.4989, 0.7304], ["O", 0.3348, 0.6364, 0.7461], ["O", 0.6972, 0.8583, 0.6316], ["O", 0.6821, 0.3526, 0.9644], ["Ti", 0.3101, 0.931, 0.8849], ["O", 0.5304, 0.3468, 0.684], ["O", 0.1095, 0.3264, 0.7265], ["O", 0.47, 0.6359, 0.919], ["O", 0.9924, 0.5106, 0.9644], ["Ti", 0.9032, 0.4761, 0.7152], ["O", 0.8964, 0.1116, 0.7443], ["O", 0.9853, 0.1618, 0.9143], ["O", 0.9977, 0.1262, 0.6784], ["Ta", 0.8348, 0.1579, 0.8324], ["Ti", 0.4473, 0.4637, 0.8464], ["Ti", 0.3185, 0.9964, 0.9476], ["O", 0.9031, 0.8011, 0.8358], ["Ta", 0.4832, 0.6287, 0.7694], ["O", 0.1892, 0.9045, 0.8549], ["O", 0.1708, 0.8246, 0.9644], ["Ta", 0.7983, 0.5, 0.9361], ["O", 0.5271, 0.5073, 0.6319], ["Ti", 0.2615, 0.2566, 0.7855], ["Ta", 0.6166, 0.2577, 0.8748]]}, "definitions": "The barrier for holes is the channel's valence edge less the insulator's, and that for electrons is the insulator's conduction edge less the channel's. By our own rule, the glass's valence edge passes over one filled level for every 20 anions, which in oxides usually puts it 0.2 to 0.7 eV under the highest, and with nitrogen can put it further. Its conduction edge passes over up to as many empty levels that are spread over fewer than ten atoms.", "run_times": ["r²SCAN and HSE06 on the channel's crystal (8 atoms): 8 s on 16 vCPUs (Intel Xeon).", "melt, quench and vibrations of the glass with PET-MAD, 6 runs (104 atoms): 1,567 to 2,513 s each on 4 vCPUs (AMD EPYC).", "r²SCAN relaxation of the glass in the DFT code, 6 runs (104 atoms): 155 to 322 s each on 16 vCPUs (AMD EPYC, Intel Xeon).", "levels of the glass in the DFT code, once with HSE06 and twice with dielectric-dependent PBE0, 6 runs (104 atoms): 269 to 443 s each on 16 vCPUs (AMD EPYC, Intel Xeon).", "melt and quench of the insulator on the channel with PET-MAD, 10 runs (271 atoms): 1,381 to 6,287 s each on 16 vCPUs (AMD EPYC).", "r²SCAN relaxation of the stack in the DFT code, 10 runs (367 atoms): 197 to 466 s each on 16 vCPUs (AMD EPYC, Intel Xeon)."]}